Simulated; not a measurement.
{"series": "Ions by the loss of X from B(SMe2)X3, in the gas", "what_changes": "the ligand X", "about": "These values are gathered from the members' own records, and the series may have further members that aren't given here. A pair of members is compared in the methods that have both. The methods disagree on it if two put it in opposite orders, each by more than any stated margin, and it's otherwise too close to tell if one is within that margin. Signs are counted likewise. A percentage is null where the mean size is within the margin. Agreement between methods doesn't show that they're right.", "quantities": [{"quantity": "the threshold at 0 K of dissociative attachment, with the electron on what is lost, in eV", "methods_and_checks": ["A threshold is the least energy that an electron has to bring for the parts at rest, with no barrier or resonance calculated, and a negative one means that the step gives out energy. Single points in PySCF, in a triple-zeta basis with diffuse functions (quadruple zeta for CCSD(T)), on ωB97X-D3(BJ) structures, with a shared spin–orbit shift and, unless the value is vertical, zero-point energy. A member may never have been made. Each ion has the lowest form that any start reached. Other isomers weren't searched for, and may lie lower. Thresholds of attachment aren't checked against measurements."], "members": [{"member": "e⁻ + BH3(SMe2) → BH2(SMe2) + H⁻ (X = H)", "ωB97M-V": 3.29, "PBE0-D3(BJ)": 3.26, "r²SCAN-D4": 3.1, "B2GP-PLYP-D3(BJ)": 3.43, "CCSD(T)": 3.31}, {"member": "e⁻ + BMe3(SMe2) → BMe2(SMe2) + CH3⁻ (X = Me)", "ωB97M-V": 3.78, "PBE0-D3(BJ)": 3.67, "r²SCAN-D4": 3.48, "B2GP-PLYP-D3(BJ)": 3.76, "CCSD(T)": 3.76}, {"member": "e⁻ + BF3(SMe2) → BF2(SMe2) + F⁻ (X = F)", "ωB97M-V": 3.94, "PBE0-D3(BJ)": 3.74, "r²SCAN-D4": 3.71, "B2GP-PLYP-D3(BJ)": 3.79, "CCSD(T)": 3.88}, {"member": "e⁻ + BCl3(SMe2) → BCl2(SMe2) + Cl⁻ (X = Cl)", "ωB97M-V": 1.24, "PBE0-D3(BJ)": 1.1, "r²SCAN-D4": 0.96, "B2GP-PLYP-D3(BJ)": 1.19, "CCSD(T)": 1.24}, {"member": "e⁻ + BBr3(SMe2) → BBr2(SMe2) + Br⁻ (X = Br)", "ωB97M-V": 0.71, "PBE0-D3(BJ)": 0.59, "r²SCAN-D4": 0.42, "B2GP-PLYP-D3(BJ)": 0.7, "CCSD(T)": 0.67}], "agreement": {"margin": 0.05, "all methods": {"on_each_member's_sign": {"agree": 5, "disagree": 0}, "on_each_pair's_order": {"agree": 9, "disagree": 0, "too_close_to_tell": 1}}, "PBE0-D3(BJ) against ωB97M-V": {"on_each_member's_sign": {"agree": 5, "disagree": 0}, "on_each_pair's_order": {"agree": 10, "disagree": 0}, "mean_difference": -0.12, "mean_absolute_difference_as_percent_of_the_mean_size": 4.6, "mean_absolute_difference_in_changes_between_members_as_percent_of_their_mean_size": 4.1}, "r²SCAN-D4 against ωB97M-V": {"on_each_member's_sign": {"agree": 5, "disagree": 0}, "on_each_pair's_order": {"agree": 10, "disagree": 0}, "mean_difference": -0.258, "mean_absolute_difference_as_percent_of_the_mean_size": 10.0, "mean_absolute_difference_in_changes_between_members_as_percent_of_their_mean_size": 3.1}, "B2GP-PLYP-D3(BJ) against ωB97M-V": {"on_each_member's_sign": {"agree": 5, "disagree": 0}, "on_each_pair's_order": {"agree": 9, "disagree": 0, "too_close_to_tell": 1}, "mean_difference": -0.018, "mean_absolute_difference_as_percent_of_the_mean_size": 2.9, "mean_absolute_difference_in_changes_between_members_as_percent_of_their_mean_size": 6.9}, "CCSD(T) against ωB97M-V": {"on_each_member's_sign": {"agree": 5, "disagree": 0}, "on_each_pair's_order": {"agree": 10, "disagree": 0}, "mean_difference": -0.02, "mean_absolute_difference_as_percent_of_the_mean_size": 1.1, "mean_absolute_difference_in_changes_between_members_as_percent_of_their_mean_size": 2.2}}}, {"quantity": "the threshold at 0 K of dissociative ionisation, in eV", "methods_and_checks": ["A threshold is the least energy that an electron has to bring for the parts at rest, with no barrier or resonance calculated, and a negative one means that the step gives out energy. Single points in PySCF, in a triple-zeta basis with diffuse functions (quadruple zeta for CCSD(T)), on ωB97X-D3(BJ) structures, with a shared spin–orbit shift and, unless the value is vertical, zero-point energy. A member may never have been made. Each ion has the lowest form that any start reached. Other isomers weren't searched for, and may lie lower. The check that follows covers only the members that are marked as within it. On 16 measured thresholds of dissociative ionisation (of halomethanes, three hydrides and three carbonyls), ωB97M-V is off by a mean of 0.25 eV (2.1%), which passes the limit of 3% that was set beforehand, as do its trends."], "members": [{"member": "e⁻ + BH3(SMe2) → BH2(SMe2)⁺ + H + 2 e⁻ (X = H)", "ωB97M-V": 9.84, "PBE0-D3(BJ)": 9.82, "r²SCAN-D4": 9.87, "B2GP-PLYP-D3(BJ)": 9.72, "CCSD(T)": 9.88}, {"member": "e⁻ + BMe3(SMe2) → BMe2(SMe2)⁺ + CH3 + 2 e⁻ (X = Me)", "ωB97M-V": 8.65, "PBE0-D3(BJ)": 8.58, "r²SCAN-D4": 8.41, "B2GP-PLYP-D3(BJ)": 8.55, "CCSD(T)": 8.72}, {"member": "e⁻ + BF3(SMe2) → BF2(SMe2)⁺ + F + 2 e⁻ (X = F)", "ωB97M-V": 12.39, "PBE0-D3(BJ)": 12.28, "r²SCAN-D4": 12.4, "B2GP-PLYP-D3(BJ)": 12.34, "CCSD(T)": 12.45}, {"member": "e⁻ + BCl3(SMe2) → BCl2(SMe2)⁺ + Cl + 2 e⁻ (X = Cl)", "ωB97M-V": 10.29, "PBE0-D3(BJ)": 10.28, "r²SCAN-D4": 10.26, "B2GP-PLYP-D3(BJ)": 10.2, "CCSD(T)": 10.31}, {"member": "e⁻ + BBr3(SMe2) → BBr2(SMe2)⁺ + Br + 2 e⁻ (X = Br)", "ωB97M-V": 9.52, "PBE0-D3(BJ)": 9.59, "r²SCAN-D4": 9.55, "B2GP-PLYP-D3(BJ)": 9.52, "CCSD(T)": 9.59}], "agreement": {"margin": 0.05, "all methods": {"on_each_member's_sign": {"agree": 5, "disagree": 0}, "on_each_pair's_order": {"agree": 10, "disagree": 0}}, "PBE0-D3(BJ) against ωB97M-V": {"on_each_member's_sign": {"agree": 5, "disagree": 0}, "on_each_pair's_order": {"agree": 10, "disagree": 0}, "mean_difference": -0.028, "mean_absolute_difference_as_percent_of_the_mean_size": 0.6, "mean_absolute_difference_in_changes_between_members_as_percent_of_their_mean_size": 5.1}, "r²SCAN-D4 against ωB97M-V": {"on_each_member's_sign": {"agree": 5, "disagree": 0}, "on_each_pair's_order": {"agree": 10, "disagree": 0}, "mean_difference": -0.04, "mean_absolute_difference_as_percent_of_the_mean_size": 0.7, "mean_absolute_difference_in_changes_between_members_as_percent_of_their_mean_size": 7.3}, "B2GP-PLYP-D3(BJ) against ωB97M-V": {"on_each_member's_sign": {"agree": 5, "disagree": 0}, "on_each_pair's_order": {"agree": 10, "disagree": 0}, "mean_difference": -0.072, "mean_absolute_difference_as_percent_of_the_mean_size": 0.7, "mean_absolute_difference_in_changes_between_members_as_percent_of_their_mean_size": 3.5}, "CCSD(T) against ωB97M-V": {"on_each_member's_sign": {"agree": 5, "disagree": 0}, "on_each_pair's_order": {"agree": 10, "disagree": 0}, "mean_difference": 0.052, "mean_absolute_difference_as_percent_of_the_mean_size": 0.5, "mean_absolute_difference_in_changes_between_members_as_percent_of_their_mean_size": 1.6}}}, {"quantity": "the threshold at 0 K of dissociative attachment, with the electron on what remains, in eV", "methods_and_checks": ["A threshold is the least energy that an electron has to bring for the parts at rest, with no barrier or resonance calculated, and a negative one means that the step gives out energy. Single points in PySCF, in a triple-zeta basis with diffuse functions (quadruple zeta for CCSD(T)), on ωB97X-D3(BJ) structures, with a shared spin–orbit shift and, unless the value is vertical, zero-point energy. A member may never have been made. Each ion has the lowest form that any start reached. Other isomers weren't searched for, and may lie lower. Thresholds of attachment aren't checked against measurements."], "members": [{"member": "e⁻ + BH3(SMe2) → BH2(SMe2)⁻ (rearranged) + H (X = H)", "note": "BH2(SMe2)⁻ has 1 stretched or broken C–S bond (2.97 Å) and 1 new B–C contact at a bonding distance (1.63 Å). So this value isn't comparable with an intact ion's. That form came from a start with a ligand already split, which anions with most other ligands didn't have.", "ωB97M-V": 0.48, "PBE0-D3(BJ)": 0.51, "r²SCAN-D4": 0.52, "B2GP-PLYP-D3(BJ)": 0.47, "CCSD(T)": 0.45}, {"member": "e⁻ + BMe3(SMe2) → BMe2(SMe2)⁻ (rearranged) + CH3 (X = Me)", "note": "BMe2(SMe2)⁻ has 1 stretched or broken S–C bond (2.86 Å) and 1 new B–C contact at a bonding distance (1.64 Å). So this value isn't comparable with an intact ion's. That form came from a start with a ligand already split, which anions with most other ligands didn't have.", "ωB97M-V": 0.16, "PBE0-D3(BJ)": 0.21, "r²SCAN-D4": 0.01, "B2GP-PLYP-D3(BJ)": 0.11, "CCSD(T)": 0.06}, {"member": "e⁻ + BF3(SMe2) → BF2(SMe2)⁻ (rearranged) + F (X = F)", "note": "BF2(SMe2)⁻ has 1 stretched or broken C–S bond (2.93 Å) and 1 new B–C contact at a bonding distance (1.62 Å). So this value isn't comparable with an intact ion's. That form came from a start with a ligand already split, which anions with most other ligands didn't have.", "ωB97M-V": 2.79, "PBE0-D3(BJ)": 2.79, "r²SCAN-D4": 2.86, "B2GP-PLYP-D3(BJ)": 2.79, "CCSD(T)": 2.76}, {"member": "e⁻ + BCl3(SMe2) → BCl2(SMe2)⁻ (rearranged) + Cl (X = Cl)", "note": "BCl2(SMe2)⁻ has 1 stretched or broken C–S bond (2.87 Å) and 1 new B–C contact at a bonding distance (1.60 Å). So this value isn't comparable with an intact ion's. That form came from a start with a ligand already split, which anions with most other ligands didn't have.", "ωB97M-V": 0.17, "PBE0-D3(BJ)": 0.28, "r²SCAN-D4": 0.24, "B2GP-PLYP-D3(BJ)": 0.14, "CCSD(T)": 0.08}, {"member": "e⁻ + BBr3(SMe2) → BBr2(SMe2)⁻ (rearranged) + Br (X = Br)", "note": "BBr2(SMe2)⁻ has 1 stretched or broken C–S bond (2.87 Å) and 1 new B–C contact at a bonding distance (1.60 Å). So this value isn't comparable with an intact ion's. That form came from a start with a ligand already split, which anions with most other ligands didn't have.", "ωB97M-V": -0.85, "PBE0-D3(BJ)": -0.64, "r²SCAN-D4": -0.68, "B2GP-PLYP-D3(BJ)": -0.77, "CCSD(T)": -0.86}], "agreement": {"margin": 0.05, "all methods": {"on_each_member's_sign": {"agree": 4, "disagree": 0, "too_close_to_tell": 1}, "on_each_pair's_order": {"agree": 9, "disagree": 0, "too_close_to_tell": 1}}, "PBE0-D3(BJ) against ωB97M-V": {"on_each_member's_sign": {"agree": 5, "disagree": 0}, "on_each_pair's_order": {"agree": 9, "disagree": 0, "too_close_to_tell": 1}, "mean_difference": 0.08, "mean_absolute_difference_as_percent_of_the_mean_size": 9.0, "mean_absolute_difference_in_changes_between_members_as_percent_of_their_mean_size": 6.6}, "r²SCAN-D4 against ωB97M-V": {"on_each_member's_sign": {"agree": 4, "disagree": 0, "too_close_to_tell": 1}, "on_each_pair's_order": {"agree": 9, "disagree": 0, "too_close_to_tell": 1}, "mean_difference": 0.04, "mean_absolute_difference_as_percent_of_the_mean_size": 11.2, "mean_absolute_difference_in_changes_between_members_as_percent_of_their_mean_size": 8.8}, "B2GP-PLYP-D3(BJ) against ωB97M-V": {"on_each_member's_sign": {"agree": 5, "disagree": 0}, "on_each_pair's_order": {"agree": 9, "disagree": 0, "too_close_to_tell": 1}, "mean_difference": -0.002, "mean_absolute_difference_as_percent_of_the_mean_size": 3.8, "mean_absolute_difference_in_changes_between_members_as_percent_of_their_mean_size": 3.8}, "CCSD(T) against ωB97M-V": {"on_each_member's_sign": {"agree": 5, "disagree": 0}, "on_each_pair's_order": {"agree": 9, "disagree": 0, "too_close_to_tell": 1}, "mean_difference": -0.052, "mean_absolute_difference_as_percent_of_the_mean_size": 5.8, "mean_absolute_difference_in_changes_between_members_as_percent_of_their_mean_size": 3.2}}}]}